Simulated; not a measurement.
{"material": "amorphous B₅₅H₄₅ at 1.535 g/cm³", "family": "covalent amorphous films", "design": {"base": "B", "second": "H", "second_percent": 45, "third": null, "third_percent": 0, "fourth": null, "fourth_percent": 0, "packing": 84}, "method": "VASP, version 6.6.1. Learned potentials (NEP89, and with Si also a NEP fitted to PBEsol) cool six melts of 100 to 155 atoms at the design's density, with springs that keep H₂, N₂ and O₂ from forming, and with Si also keep O from bonding to C or H. Each melt is cooled at four rates, and PET-MAD anneals the lowest in energy of those with no crystallites or stacked layers, so a design can end amorphous only because it was cooled faster. r²SCAN+rVV10 (PAW, one k-point) relaxes each glass's atoms at 0 K, and gives its stresses under strains of 1.5%, in which the potential proposes how the ions follow. Directions in which it slides are pinned, which can raise a modulus and lower κ, and a cell over 1.6 times as stiff as the median is left out. On four cells, r²SCAN gives the spectrum of independent electrons, whose empty bands are raised by HSE06's shift, and a finite field gives ε∞ and the Born charges, for κ. Where those miss their sum rule by over 0.015 e an atom the field is run again, and one that stays over 0.1 is left out. The index is from that ε∞, with the spectrum's dispersion. A cell has no ε∞ where its r²SCAN gap at the field's one k-point is under 0.25 eV, or where ε∞ differs by over 1.4 times between axes, is over 20, or lies far above its own spectrum's sum. Each cell's numbers of atoms are rounded so that it has an even number of electrons. The random starts are fixed, so a design always gives the same cells, and designs a point or two apart often share some.", "check_against_measurements": {"summary": "Against measurements on deposited films, at their measured densities, this method's mean error, and its root-mean-square error in a change, were: Young's modulus 15% high and 31% (9 cases, and 4 with no value); index 31% high and 76% (10 cases, and 7 with no value); dielectric constant κ 4% low and 23% (13 cases, and 1 with no value). Over amorphous materials of all sorts, they were 1% high and 2% for 50 bond lengths, and 1% high and 13% for 53 coordination numbers. The index did no better than predicting no change. No formation energy or thermal conductivity was compared.", "properties": {"Young's modulus": {"bar": "missed, with an error in a change of 31%, against a bar of 22% and 143% for predicting no change", "least_change_taken_as_resolved": "37%"}, "dielectric constant κ": {"bar": "missed, with an error in a change of 23%, against a bar of 15% and 40% for predicting no change", "least_change_taken_as_resolved": "27%"}, "mean bond length": {"bar": "missed, with an error in a change of 2.7% among films, against a bar of 2% and 22% for predicting no change", "least_change_taken_as_resolved": "4%"}, "mean coordination number": {"bar": "missed, with an error in a change of 13% (15% among films), against a bar of 10% and 69% for predicting no change", "least_change_taken_as_resolved": "17%"}}, "failed": {"refractive index": "an error in a change of 76%, against a bar of 3.5% and 18% for predicting no change"}}, "no_result": "Too few cells gave a relaxed glass. At this density 5 of the 6 melts ended with a large hole, or with no network that runs through the cell in all three directions, and are left out. Cell 3 gave no response to a field. Its ε∞ was very uneven or far too large, as a level in the gap can make it, and is left out.", "run_times": ["melt and quenches on learned NEPs in LAMMPS, and an anneal on PET-MAD-S 1.6, 6 runs (146 to 148 atoms): 8,167 to 11,752 s each on 4 vCPUs (AMD EPYC).", "r²SCAN+rVV10 relaxation in VASP (146 atoms): 675 s on 16 vCPUs (AMD EPYC).", "r²SCAN response to a field in VASP (146 atoms): 1,062 s on 16 vCPUs (AMD EPYC).", "r²SCAN+rVV10 force constants in VASP (146 atoms): 616 s on 16 vCPUs (AMD EPYC).", "r²SCAN+rVV10 elastic constants in VASP (146 atoms): 730 s on 16 vCPUs (Intel Xeon).", "HSE06 levels in VASP (146 atoms): 56 s on 16 vCPUs (AMD EPYC).", "r²SCAN optical spectrum in VASP (146 atoms): 363 s on 16 vCPUs (AMD EPYC)."]}